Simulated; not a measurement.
{"reaction": "MoCpH(CO)3 + NH3 → MoH(NH2)(CO)3 + CpH", "what": "Exchange of Cp in tricarbonyl(cyclopentadienyl)hydridomolybdenum with NH3, in the gas", "ligands": {"Cp": "cyclopentadienyl", "CO": "carbonyl", "NH2": "amido"}, "about": "Each species is calculated as one uncharged molecule in vacuum, in its lowest form found, whatever its form in a real solid, liquid or vapour. Molecules are chosen to fill series, and some have never been made.", "series": ["Exchange of Cp in MoCp(CO)3Z with NH3, in the gas"], "method": {"program": "The DFT code, in Gaussian basis sets, with all electrons and scalar relativity (X2C).", "structures": "Shapes, conformers and spins were searched with the learned potential OrbMol-v2. The lowest few of each spin were then relaxed in PBE0-D3(BJ), which also gave the harmonic vibrations. That used x2c-TZVPPall on C and H, and the energies' basis on other atoms.", "energies": "Single points on those structures, each with a search for lower electronic states, in x2c-TZVPPall (quadruple zeta from K on) with added diffuse functions, and with no counterpoise correction. Open shells are unrestricted, and so is a singlet where that lowers it. Each species has the spin that is lowest in ωB97M-V, which is the main method. ωB97M(2) is a double hybrid. Its second-order term can fail badly for a partly filled d shell, above all in the first row.", "CCSD(T)": "On restricted Hartree–Fock orbitals, in x2c-TZVPPall, plus MP2's change on going to x2c-QZVPPall with added diffuse functions. Hf to Hg instead have cc-pwCVTZ-PP and cc-pwCVQZ-PP, with core potentials. The valence is correlated, with any shells just under it, and the rest is frozen. It isn't extrapolated to a complete basis.", "thermal_terms": "An ideal gas at 1 bar, of rigid rotors with PBE0-D3(BJ)'s unscaled harmonic vibrations. The entropy of modes under about 100 cm⁻¹ is damped by Grimme's formula. Only one conformer counts, so entropies and free energies of floppy molecules are rough. All the methods share these terms, and the spin–orbit shift.", "charges_and_bond_orders": "Intrinsic charges and spin populations come from the DFT code's own form of intrinsic atomic orbitals, and bond orders are Wiberg–Mayer indices in similar orbitals.", "spin_orbit_coupling": "Its shift is that of self-consistent two-component PBE0, in a triple-zeta basis with spin–orbit core potentials on heavy atoms. A light degenerate radical has its first-order lowering instead, and a free F, Cl or Br atom has its hydride's shift plus that lowering (an atom's from the DFT code's built-in PBE atom)."}, "check_against_measurements": "This reaction counts as unchecked, as the check had too few cases like it. On 30 measured exchange enthalpies (nearly all the mean, per ligand, of replacing all of a centre's halides, methyls or hydrides with HF or water), ωB97M-V is off by a mean of 5 kJ/mol (11%), and passes the marks that were set beforehand.", "check_of_the_search": "Of 139 random reactions that were searched again, with 2.5 times the effort and other random starts, 0 of 263 species and 2 of 32 saddles came out over 4 kJ/mol lower. The largest fall in a barrier was 41 kJ/mol (13%). The reaction enthalpies moved by a mean of 0.1 kJ/mol (0.04%). That leaves out 1 whose repeat hadn't ended.", "products_less_reactants": {"enthalpy_at_298_K_kJ_per_mol": {"ωB97M-V": 239.4, "PBE0-D3(BJ)": 223.6, "r²SCAN-D4": 213.1, "ωB97M(2)": 257.1, "CCSD(T)": 241.5}, "agreement": "The 5 values agree on its sign. They span 44 kJ/mol, or 18% of ωB97M-V's.", "its_parts_kJ_per_mol": {"ωB97M-V electronic energy": 246.9, "spin–orbit shift": -0.1, "PBE0-D3(BJ) zero-point energy": -5.7, "heating to 298 K": -1.6}, "PBE0-D3(BJ)_entropy_at_298_K_J_per_mol_K": 34, "ωB97M-V_Gibbs_energy_at_1_bar_kJ_per_mol": {"298 K": 229, "500 K": 221, "700 K": 213}, "D3(BJ)_dispersion's_part_of_PBE0's_value_kJ_per_mol": 9.6}, "barrier": {"path": "One step, in the reactant's spin, in which one molecule of the co-reactant binds to the centre, and passes a hydrogen to the leaving ligand's donor atom. No other mechanism was searched, and one may be faster. Any complex of the two reactants isn't calculated here. Where a Lewis acid meets a base such as NH3 or H2O, the barrier from their complex can be higher by 100 kJ/mol or more.", "search": "It's the lowest found in 16 tries with the learned potential OrbMol-v2, refined in PBE0-D3(BJ). It was followed downhill to both sides in PBE0-D3(BJ) too.", "check_against_measurements": "This kind of step is unchecked, as the check had no such case. A check on 9 measured activation energies (of β-hydride elimination from alkyls of B, Al and Ga, and of the decay of SiH4, Si2H6 and GeH4) missed its marks, as only 5 gave a saddle in PBE0. With ωB97M-V added for such saddles, 9 of the same cases give one, and ωB97M-V is off by a mean of 10 kJ/mol (6.3%), and most on Si2H6, whose saddle lies under its products. Its changes between like molecules are 83% off, and too few are clear for a verdict.", "notes": ["In enthalpy the saddle lies below the separate products, so parting those takes more than this barrier."], "from_the_separate_reactants_to_the_saddle_without_tunnelling": {"enthalpy_at_298_K_kJ_per_mol": {"ωB97M-V": 215.7, "PBE0-D3(BJ)": 187.6, "r²SCAN-D4": 169.2, "ωB97M(2)": 215.0, "CCSD(T)": 208.1}, "agreement": "The 5 values agree on its sign. They span 46 kJ/mol, or 22% of ωB97M-V's.", "its_parts_kJ_per_mol": {"ωB97M-V electronic energy": 223.8, "spin–orbit shift": -0.1, "PBE0-D3(BJ) zero-point energy": -3.9, "heating to 298 K": -4.2}, "PBE0-D3(BJ)_entropy_at_298_K_J_per_mol_K": -157, "ωB97M-V_Gibbs_energy_at_1_bar_kJ_per_mol": {"298 K": 262, "500 K": 295, "700 K": 327}, "D3(BJ)_dispersion's_part_of_PBE0's_value_kJ_per_mol": -13.1}, "saddle_in_PBE0-D3(BJ)": {"imaginary_wavenumber_cm⁻¹": 564, "breaking": [{"bond": "N–H", "length_Å": 1.578, "order": 0.25}, {"bond": "Mo–C", "length_Å": 3.17, "order": 0.0}], "forming": [{"bond": "C–H", "length_Å": 1.203, "order": 0.62}, {"bond": "Mo–N", "length_Å": 2.151, "order": 0.53}], "moving_hydrogen's_intrinsic_charge_e": 0.24, "centre's_intrinsic_charge_e": 0.53, "atoms_Å": "Mo 0.000 0.000 0.000; C 2.490 0.968 1.706; C 1.651 -0.125 2.229; C 1.690 -1.193 1.359; C 2.524 -0.819 0.231; C 3.030 0.431 0.463; H 3.152 1.492 2.394; H 1.149 -0.117 3.186; H 1.297 -2.181 1.544; H 2.756 -1.456 -0.610; H 3.685 0.974 -0.203; H 0.316 -1.269 -1.127; C -0.559 0.603 -1.773; O -0.890 0.944 -2.815; C -1.902 0.293 0.298; O -3.025 0.463 0.441; C -0.640 -1.834 -0.091; O -1.052 -2.912 -0.104; N 0.248 2.005 0.739; H 1.700 1.788 1.318; H -0.098 2.749 0.141; H -0.190 2.166 1.641"}}, "rates": {"method": "Transition-state theory for this one path, with no tunnelling or recrossing, for a free precursor molecule in 100 Pa of the co-reactant. It's capped where the step or its reverse would outrun the collisions of hard spheres 5 Å across. Where the two bind by over about 90 kJ/mol, most of the precursor can be held as their complex, and reacts more slowly than this. It's the forward rate alone, in the high-pressure limit, so a small molecule at a reactor's pressure can be far slower, and a surface far faster. The rates aren't checked against measurements, and an error of 10 kJ/mol changes one 8-fold at 300 °C. The methods share their entropies, whose error can be tenfold too, and isn't in the spread.", "200 °C": {"log10_of_the_rate_per_s": {"ωB97M-V": -22.1, "PBE0-D3(BJ)": -19.0, "r²SCAN-D4": -17.0, "ωB97M(2)": -22.0, "CCSD(T)": -21.3}, "spread_across_methods_in_powers_of_ten": 5.1, "in_ωB97M-V": {"set_by": "the saddle", "ΔH_kJ_per_mol": 216, "log10_of_the_prefactor_of_exp(−ΔH/RT)_per_s": 1.7}}, "300 °C": {"log10_of_the_rate_per_s": {"ωB97M-V": -17.9, "PBE0-D3(BJ)": -15.3, "r²SCAN-D4": -13.7, "ωB97M(2)": -17.8, "CCSD(T)": -17.2}, "spread_across_methods_in_powers_of_ten": 4.2, "in_ωB97M-V": {"set_by": "the saddle", "ΔH_kJ_per_mol": 217, "log10_of_the_prefactor_of_exp(−ΔH/RT)_per_s": 1.8}}, "400 °C": {"log10_of_the_rate_per_s": {"ωB97M-V": -14.9, "PBE0-D3(BJ)": -12.7, "r²SCAN-D4": -11.3, "ωB97M(2)": -14.9, "CCSD(T)": -14.3}, "spread_across_methods_in_powers_of_ten": 3.6, "in_ωB97M-V": {"set_by": "the saddle", "ΔH_kJ_per_mol": 217, "log10_of_the_prefactor_of_exp(−ΔH/RT)_per_s": 2.0}}}, "species": [{"species": "MoCpH(CO)3", "name": "tricarbonyl(cyclopentadienyl)hydridomolybdenum", "formula": "C8H6MoO3", "spin": "singlet", "spins_tried": ["singlet", "triplet", "quintet"], "starts_relaxed": {"by the learned potential": 38, "by DFT, until clearly higher": 3}, "in_PBE0-D3(BJ)": {"bonds_to_the_centre": [{"ligand": "Cp", "count": 1, "binds": "by 5 of its 5 possible donor atoms", "distances_Å": {"Mo–C": [2.329, 2.334, 2.355, 2.358, 2.377]}, "sum_of_those_bonds'_orders": 1.15, "ligand's_intrinsic_charge_e": -0.25}, {"ligand": "H", "count": 1, "distances_Å": {"Mo–H": 1.7}, "bond_order": 0.58, "relaxed_force_constant_N_per_m": 206, "ligand's_intrinsic_charge_e": -0.04}, {"ligand": "CO", "count": 2, "distances_Å": {"Mo–C": 1.963}, "bond_order": 1.03, "relaxed_force_constant_N_per_m": 302, "ligand's_intrinsic_charge_e": -0.06}, {"ligand": "CO", "count": 1, "distances_Å": {"Mo–C": 1.976}, "bond_order": 1.03, "relaxed_force_constant_N_per_m": 277, "ligand's_intrinsic_charge_e": -0.06}], "angles_degrees": {"C–Mo–C": [80, 104], "C–Mo–Cp": [124, 126], "C–Mo–H": [64, 65, 120], "Cp–Mo–H": [117]}, "centre's_charge_e": {"intrinsic": 0.47, "Bader": 1.33}, "dipole_moment_D": 4.08, "highest_filled_level_eV": -6.6, "orbital_gap_eV": 5.54, "zero_point_energy_kJ_per_mol": 308.8, "entropy_at_298_K_J_per_mol_K": 453, "strongest_harmonic_infrared_bands_[cm⁻¹,km/mol]": [[598, 46], [691, 48], [827, 51], [2051, 2179], [2126, 740]], "atoms_Å": "Mo 0.000 0.000 0.000; C 1.655 1.348 0.942; C 0.992 0.700 2.018; C 1.233 -0.688 1.913; C 2.035 -0.909 0.769; C 2.297 0.348 0.166; H 1.689 2.411 0.764; H 0.416 1.184 2.790; H 0.863 -1.447 2.584; H 2.391 -1.866 0.421; H 2.902 0.514 -0.711; H 0.048 -1.159 -1.243; C -0.200 0.723 -1.814; O -0.280 1.140 -2.878; C -1.625 1.097 0.245; O -2.571 1.728 0.379; C -1.356 -1.423 0.094; O -2.114 -2.279 0.153"}}, {"species": "NH3", "name": "ammonia", "formula": "H3N", "smiles": "N", "spin": "singlet"}, {"species": "MoH(NH2)(CO)3", "name": "amidotricarbonylhydridomolybdenum", "formula": "C3H3MoNO3", "spin": "singlet", "spins_tried": ["singlet", "triplet", "quintet"], "starts_relaxed": {"by the learned potential": 58, "by DFT, until clearly higher": 10}, "in_PBE0-D3(BJ)": {"bonds_to_the_centre": [{"ligand": "H", "count": 1, "distances_Å": {"Mo–H": 1.739}, "bond_order": 0.46, "relaxed_force_constant_N_per_m": 175, "ligand's_intrinsic_charge_e": -0.01}, {"ligand": "NH2", "count": 1, "distances_Å": {"Mo–N": 1.975}, "bond_order": 0.86, "relaxed_force_constant_N_per_m": 323, "ligand's_intrinsic_charge_e": -0.36}, {"ligand": "CO", "count": 2, "distances_Å": {"Mo–C": 1.957}, "bond_order": 1.04, "relaxed_force_constant_N_per_m": 250, "ligand's_intrinsic_charge_e": -0.08}, {"ligand": "CO", "count": 1, "distances_Å": {"Mo–C": 1.912}, "bond_order": 1.25, "relaxed_force_constant_N_per_m": 343, "ligand's_intrinsic_charge_e": -0.04}], "angles_degrees": {"C–Mo–C": [81, 102], "C–Mo–H": [57, 105], "C–Mo–N": [101, 129], "H–Mo–N": [154]}, "centre's_charge_e": {"intrinsic": 0.57, "Bader": 1.48}, "dipole_moment_D": 3.72, "highest_filled_level_eV": -6.82, "orbital_gap_eV": 4.6, "zero_point_energy_kJ_per_mol": 149.9, "entropy_at_298_K_J_per_mol_K": 406, "strongest_harmonic_infrared_bands_[cm⁻¹,km/mol]": [[304, 71], [594, 69], [2027, 833], [2050, 1484], [2124, 427]], "atoms_Å": "Mo 0.000 0.000 0.000; H -0.854 -0.457 -1.444; N 0.971 1.270 1.159; H 1.393 1.189 2.072; H 1.113 2.223 0.836; C 0.723 -1.271 -1.301; O 1.175 -2.027 -2.034; C -1.907 -0.438 -0.011; O -3.023 -0.698 0.025; C 0.036 -1.572 1.088; O 0.048 -2.526 1.727"}}, {"species": "CpH", "name": "cyclopentadiene", "formula": "C5H6", "smiles": "C1=CCC=C1", "spin": "singlet"}], "run_times": ["search over shapes, conformers and spins, with the learned potential OrbMol-v2, 4 runs (4 to 18 atoms): 11 to 152 s each on 4 vCPUs (AMD EPYC, Intel Xeon).", "PBE0-D3(BJ) relaxations and vibrations, in the DFT code, 2 runs (11 to 18 atoms): 489 to 697 s each on 8 vCPUs (AMD EPYC).", "single points in four functionals, with PBE0's charges and bond orders, in the DFT code, 2 runs (11 to 18 atoms): 138 to 162 s each on 8 vCPUs (AMD EPYC, Intel Xeon).", "PBE0-D3(BJ) relaxations and vibrations, in the DFT code, 2 runs (4 to 11 atoms): 7 to 23 s each on 4 vCPUs (AMD EPYC).", "single points in four functionals, with PBE0's charges and bond orders, in the DFT code, 2 runs (4 to 11 atoms): 15 to 40 s each on 4 vCPUs (AMD EPYC).", "PBE0 single points without and with spin–orbit coupling, in the DFT code, 2 runs (18 to 22 atoms): 15 to 32 s each on 8 vCPUs (AMD EPYC).", "CCSD(T) in a triple-zeta basis, and MP2 in a quadruple-zeta one, in the DFT code (18 atoms): 23 s on one H100.", "PBE0 single points without and with spin–orbit coupling, in the DFT code, 3 runs (4 to 11 atoms): 3 to 13 s each on 4 vCPUs (AMD EPYC).", "CCSD(T) in a triple-zeta basis, and MP2 in a quadruple-zeta one, in the DFT code (4 atoms): 3 s on 4 vCPUs (AMD EPYC).", "CCSD(T) in a triple-zeta basis, and MP2 in a quadruple-zeta one, in the DFT code (11 atoms): 123 s on 16 vCPUs (AMD EPYC).", "CCSD(T) in a triple-zeta basis, and MP2 in a quadruple-zeta one, in the DFT code (11 atoms): 24 s on 8 vCPUs (AMD EPYC).", "search for the saddle point, with the learned potential OrbMol-v2 (22 atoms): 555 s on 4 vCPUs (AMD EPYC).", "PBE0-D3(BJ) saddle search and vibrations, in the DFT code (22 atoms): 773 s on 16 vCPUs (AMD EPYC).", "single points in four functionals, with PBE0's charges and bond orders, in the DFT code (22 atoms): 153 s on 16 vCPUs (AMD EPYC).", "CCSD(T) in a triple-zeta basis, and MP2 in a quadruple-zeta one, in the DFT code (22 atoms): 46 s on one H200."]}